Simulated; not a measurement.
{"material": "PdZn on Ge(001)", "family": "metallic compounds on silicon and germanium", "design": {"semiconductor": "Ge", "face": "(001)", "contact": "PdZn"}, "name": "PdZn on Ge(001)", "semiconductor": "Ge", "semiconductor_face": "(001)", "contact": "PdZn", "contact_structure": "relaxed from COD 1538775", "contact_space_group": "P4/mmm", "spin": "none, so any magnetic order is left out", "terminating_element": null, "segregated_element": null, "method": "Periodic cells of alternating semiconductor and contact, each with two interfaces and its own orientation of the contact, which takes the strain. The learned potential PET-MAD chose each cell's endings and arrangement. Our DFT code then relaxed all but the semiconductor's middle in r²SCAN (PAW, 480 eV). A barrier joins r²SCAN's Fermi level to the bulk's HSE06 band edges through the electrostatic potential in that middle, with spin–orbit coupling in the valence edge. It and the interface energy are means of the cell's two interfaces. The interface energy is against the bulk semiconductor and the strained contact, whose strain energy is the learned potential's, at the chemical potentials given, which are in the middle of any range that is left free, and against the pure element for any added atoms. That with no reservoir has each cell at the potentials that favour it least, of those that the two crystals allow. A relaxation has settled once its forces are under 0.12 eV/Å and the next step promises under 0.03 eV, or once they are under 0.35 eV/Å and two steps have gained under 0.03 eV.", "check_against_measurements": {"summary": "This method failed its comparison with measurements on such contacts. Against published barriers of 12 compound contacts on Si and Ge, half of them sputtered nitrides and most with one reading, it was 0.30 eV off (root mean square). The difference between two contacts was 0.36 eV off, which is worse than the 0.26 eV of predicting none, and had the right sign in only 7 of 18 pairs that differ by 0.2 eV or more. Three of the nitrides, including the worst miss, had an amorphous layer at the interface, which the calculation lacks, but it fails without them too. SiGe and interface energies are unchecked. So these values are this method's, and aren't known to be a real contact's.", "properties": {}}, "known_limit": "In the comparison with measurements, six of the seven contacts on Ge whose electron barriers were calculated under 0.35 eV measure 0.49 to 0.60 eV. So a low calculated electron barrier on Ge, or a high one for holes, is probably not a real contact's.", "notes": ["every interface is clean and at 0 K; the search lets the outer 3 to 4 Å of each crystal mix, which for a reactive metal can take up most or all of the contact, as that may be only 11 Å thick", "the search is short and can miss the lowest arrangement, and the barriers have no image lowering or band bending", "the k-mesh is shifted to leave out the zone's centre, so states at a band's very edge aren't sampled; a negative barrier means that the Fermi level lies in the band, and its size is rough", "VASP supplied the band edges' small steps from the k-mesh to the true extrema, and the spin–orbit shift"], "caution": "Some of these results are doubtful; see the notes after them.", "electron_barrier_eV": 0.59, "hole_barrier_eV": 0.06, "hse06_band_gap_eV": 0.65, "interface_energy_J_per_m2": 0.81, "interface_energy_with_no_reservoir_J_per_m2": 1.36, "values_are": "means over the cells", "cells_without_a_result": 0, "barrier_standard_error_eV": 0.07, "barrier_standard_error_is": "from the 0.14 eV by which such a contact's cells usually scatter", "chemical_potentials_against_the_elements_eV": {"Ge": 0.0, "Pd": -0.6, "Zn": -0.6}, "cells": [{"contact_face": "(001)", "contact_strains_percent": [-1.6, -1.6], "area_angstrom2": 64.4, "formula": "Ge60Pd40Zn32", "electron_barrier_eV": 0.53, "hole_barrier_eV": 0.12, "interface_energy_J_per_m2": 0.62, "k_mesh": [4, 4, 1], "largest_force_eV_per_angstrom": 0.023, "relaxation_settled": true, "thickest_mixed_layer_angstrom": 0.0, "contact_atoms": 72, "contact_atoms_over_3.6_angstrom_from_the_semiconductors": 48, "structure_from_the_learned_potential": {"lattice_angstrom": [[8.027, 0.0, 0.0], [0.0, 8.027, 0.0], [-2.014, -2.012, 37.009]], "species": ["Zn", "Zn", "Zn", "Zn", "Zn", "Zn", "Zn", "Zn", "Pd", "Pd", "Pd", "Pd", "Pd", "Pd", "Pd", "Pd", "Ge", "Ge", "Ge", "Ge", "Ge", "Ge", "Ge", "Ge", "Ge", "Ge", "Ge", "Ge", "Ge", "Ge", "Ge", "Ge", "Ge", "Ge", "Ge", "Ge", "Ge", "Ge", "Ge", "Ge", "Ge", "Ge", "Ge", "Ge", "Ge", "Ge", "Ge", "Ge", "Ge", "Ge", "Ge", "Ge", "Ge", "Ge", "Ge", "Ge", "Ge", "Ge", "Ge", "Ge", "Ge", "Ge", "Ge", "Ge", "Ge", "Ge", "Ge", "Ge", "Ge", "Ge", "Ge", "Ge", "Ge", "Ge", "Ge", "Ge", "Pd", "Pd", "Pd", "Pd", "Pd", "Pd", "Pd", "Pd", "Zn", "Zn", "Zn", "Zn", "Zn", "Zn", "Zn", "Zn", "Pd", "Pd", "Pd", "Pd", "Pd", "Pd", "Pd", "Pd", "Zn", "Zn", "Zn", "Zn", "Zn", "Zn", "Zn", "Zn", "Pd", "Pd", "Pd", "Pd", "Pd", "Pd", "Pd", "Pd", "Zn", "Zn", "Zn", "Zn", "Zn", "Zn", "Zn", "Zn", "Pd", "Pd", "Pd", "Pd", "Pd", "Pd", "Pd", "Pd"], "cartesian_positions_angstrom": [[6.027, 2.01, -13.382], [2.014, 2.01, -13.382], [6.027, 6.023, -13.382], [2.014, 6.022, -13.382], [4.021, 8.03, -13.335], [8.034, 8.03, -13.335], [8.034, 4.016, -13.334], [4.021, 4.016, -13.334], [2.015, 8.028, -11.671], [6.028, 8.028, -11.67], [6.028, 4.015, -11.67], [2.015, 4.015, -11.669], [8.034, 2.008, -11.593], [4.02, 6.022, -11.593], [8.034, 6.022, -11.593], [4.02, 2.008, -11.593], [2.013, 2.009, -10.048], [6.026, 2.009, -10.048], [2.013, 6.023, -10.048], [6.026, 6.023, -10.048], [2.014, 4.017, -8.554], [6.027, 4.017, -8.554], [2.014, 8.03, -8.554], [6.027, 8.03, -8.554], [8.033, 4.017, -7.118], [4.02, 4.017, -7.118], [8.033, 0.004, -7.118], [4.02, 8.03, -7.118], [4.014, 6.024, -5.686], [4.014, 2.01, -5.686], [0.001, 6.024, -5.686], [0.001, 2.01, -5.686], [6.02, 2.007, -4.257], [6.02, 6.02, -4.257], [2.007, 2.007, -4.257], [2.007, 6.02, -4.257], [6.02, 4.013, -2.838], [6.02, 8.027, -2.838], [2.007, 4.013, -2.838], [2.007, 8.027, -2.838], [0.0, 0.0, -1.419], [0.0, 4.013, -1.419], [4.013, 0.0, -1.419], [4.013, 4.013, -1.419], [0.0, 2.007, 0.0], [0.0, 6.02, 0.0], [4.013, 2.007, 0.0], [4.013, 6.02, 0.0], [2.007, 6.02, 1.419], [2.007, 2.007, 1.419], [6.02, 6.02, 1.419], [6.02, 2.007, 1.419], [2.007, 8.027, 2.838], [2.007, 4.013, 2.838], [6.02, 8.027, 2.838], [6.02, 4.013, 2.838], [4.013, 4.013, 4.257], [4.013, 0.0, 4.257], [8.027, 4.013, 4.257], [8.027, 0.0, 4.257], [4.01, 6.02, 5.686], [4.009, 2.006, 5.686], [8.019, 6.02, 5.687], [8.02, 2.006, 5.686], [1.999, 2.0, 7.116], [2.0, 6.013, 7.115], [6.013, 2.0, 7.12], [6.012, 6.014, 7.12], [2.001, 8.019, 8.552], [6.014, -0.008, 8.56], [2.001, 4.006, 8.553], [6.014, 4.005, 8.557], [-0.005, 8.024, 10.046], [4.003, 4.011, 10.046], [4.001, 8.024, 10.046], [8.02, 4.011, 10.046], [8.02, 2.003, 11.589], [4.005, 6.017, 11.589], [8.02, 6.017, 11.589], [4.005, 2.003, 11.589], [6.012, 8.024, 11.657], [6.012, 4.01, 11.662], [1.999, 8.024, 11.67], [1.999, 4.01, 11.67], [6.014, 6.02, 13.328], [6.014, 2.003, 13.328], [2.001, 2.004, 13.331], [2.001, 6.018, 13.331], [8.017, 8.025, 13.376], [4.011, 8.025, 13.376], [4.01, 4.012, 13.376], [8.018, 4.012, 13.376], [4.01, 6.017, 15.07], [2.002, 4.01, 15.062], [4.01, 2.003, 15.069], [2.002, 8.023, 15.062], [8.021, 6.017, 15.069], [6.015, 4.01, 15.064], [8.021, 2.003, 15.07], [6.015, 8.023, 15.068], [6.017, 6.017, 16.784], [4.009, 4.011, 16.785], [6.017, 2.005, 16.784], [4.009, 8.024, 16.785], [2.003, 6.018, 16.782], [8.024, 4.011, 16.785], [2.004, 2.005, 16.782], [8.024, 8.024, 16.785], [4.011, 6.016, 18.499], [2.004, 4.01, 18.504], [4.011, 2.003, 18.499], [2.004, 8.023, 18.504], [8.024, 6.016, 18.499], [6.018, 4.01, 18.504], [8.024, 2.003, 18.499], [6.018, 8.023, 18.504], [6.019, 6.018, 20.221], [4.012, 4.011, 20.219], [6.019, 2.004, 20.221], [4.012, 8.024, 20.219], [2.006, 6.018, 20.221], [8.026, 4.011, 20.219], [2.006, 2.005, 20.221], [8.026, 8.024, 20.219], [4.013, 6.016, 21.938], [2.007, 4.01, 21.935], [4.013, 2.003, 21.938], [2.007, 8.023, 21.934], [8.026, 6.016, 21.938], [6.02, 4.01, 21.934], [8.026, 2.003, 21.937], [6.02, 8.023, 21.934]]}, "structure_relaxed_in_r2scan": {"lattice_angstrom": [[8.027, 0.0, 0.0], [0.0, 8.027, 0.0], [-2.018, -2.014, 36.95]], "species": ["Zn", "Zn", "Zn", "Zn", "Zn", "Zn", "Zn", "Zn", "Pd", "Pd", "Pd", "Pd", "Pd", "Pd", "Pd", "Pd", "Ge", "Ge", "Ge", "Ge", "Ge", "Ge", "Ge", "Ge", "Ge", "Ge", "Ge", "Ge", "Ge", "Ge", "Ge", "Ge", "Ge", "Ge", "Ge", "Ge", "Ge", "Ge", "Ge", "Ge", "Ge", "Ge", "Ge", "Ge", "Ge", "Ge", "Ge", "Ge", "Ge", "Ge", "Ge", "Ge", "Ge", "Ge", "Ge", "Ge", "Ge", "Ge", "Ge", "Ge", "Ge", "Ge", "Ge", "Ge", "Ge", "Ge", "Ge", "Ge", "Ge", "Ge", "Ge", "Ge", "Ge", "Ge", "Ge", "Ge", "Pd", "Pd", "Pd", "Pd", "Pd", "Pd", "Pd", "Pd", "Zn", "Zn", "Zn", "Zn", "Zn", "Zn", "Zn", "Zn", "Pd", "Pd", "Pd", "Pd", "Pd", "Pd", "Pd", "Pd", "Zn", "Zn", "Zn", "Zn", "Zn", "Zn", "Zn", "Zn", "Pd", "Pd", "Pd", "Pd", "Pd", "Pd", "Pd", "Pd", "Zn", "Zn", "Zn", "Zn", "Zn", "Zn", "Zn", "Zn", "Pd", "Pd", "Pd", "Pd", "Pd", "Pd", "Pd", "Pd"], "cartesian_positions_angstrom": [[6.026, 2.009, -13.364], [2.013, 2.009, -13.364], [6.026, 6.022, -13.364], [2.013, 6.022, -13.364], [4.019, 8.029, -13.302], [8.032, 8.029, -13.302], [8.033, 4.016, -13.302], [4.019, 4.016, -13.302], [2.012, 8.029, -11.657], [6.026, 8.029, -11.657], [6.026, 4.016, -11.657], [2.012, 4.016, -11.656], [8.032, 2.009, -11.58], [4.019, 6.022, -11.581], [8.032, 6.022, -11.58], [4.019, 2.009, -11.581], [2.012, 2.008, -10.034], [6.025, 2.009, -10.034], [2.012, 6.022, -10.034], [6.025, 6.022, -10.034], [2.011, 4.016, -8.565], [6.024, 4.016, -8.565], [2.011, 8.029, -8.565], [6.024, 8.029, -8.565], [8.031, 4.014, -7.131], [4.017, 4.014, -7.131], [8.03, 0.001, -7.131], [4.017, 8.028, -7.131], [4.014, 6.021, -5.696], [4.014, 2.008, -5.696], [0.0, 6.021, -5.696], [0.0, 2.008, -5.696], [6.02, 2.007, -4.257], [6.02, 6.02, -4.257], [2.007, 2.007, -4.257], [2.007, 6.02, -4.257], [6.02, 4.013, -2.838], [6.02, 8.027, -2.838], [2.007, 4.013, -2.838], [2.007, 8.027, -2.838], [0.0, 0.0, -1.419], [0.0, 4.013, -1.419], [4.013, 0.0, -1.419], [4.013, 4.013, -1.419], [0.0, 2.007, 0.0], [0.0, 6.02, 0.0], [4.013, 2.007, 0.0], [4.013, 6.02, 0.0], [2.007, 6.02, 1.419], [2.007, 2.007, 1.419], [6.02, 6.02, 1.419], [6.02, 2.007, 1.419], [2.007, 8.027, 2.838], [2.007, 4.013, 2.838], [6.02, 8.027, 2.838], [6.02, 4.013, 2.838], [4.013, 4.013, 4.257], [4.013, 0.0, 4.257], [8.027, 4.013, 4.257], [8.027, 0.0, 4.257], [4.01, 6.02, 5.697], [4.01, 2.006, 5.697], [8.022, 6.02, 5.697], [8.022, 2.006, 5.697], [2.003, 2.003, 7.131], [2.002, 6.016, 7.131], [6.016, 2.003, 7.133], [6.016, 6.016, 7.133], [2.0, 8.023, 8.565], [6.013, -0.004, 8.569], [2.0, 4.009, 8.566], [6.013, 4.009, 8.568], [-0.005, 8.024, 10.038], [4.005, 4.01, 10.038], [4.004, 8.024, 10.038], [8.02, 4.011, 10.038], [8.019, 2.003, 11.586], [4.005, 6.016, 11.586], [8.019, 6.016, 11.586], [4.005, 2.003, 11.586], [6.012, 8.023, 11.661], [6.012, 4.01, 11.663], [1.999, 8.023, 11.668], [1.999, 4.01, 11.666], [6.012, 6.017, 13.312], [6.012, 2.003, 13.312], [1.999, 2.003, 13.314], [1.999, 6.016, 13.314], [8.018, 8.023, 13.375], [4.007, 8.023, 13.375], [4.006, 4.01, 13.375], [8.018, 4.01, 13.375], [4.006, 6.016, 15.056], [1.999, 4.01, 15.053], [4.006, 2.003, 15.056], [1.999, 8.023, 15.052], [8.019, 6.016, 15.056], [6.013, 4.01, 15.053], [8.019, 2.003, 15.056], [6.013, 8.023, 15.054], [6.014, 6.016, 16.773], [4.007, 4.009, 16.775], [6.013, 2.003, 16.773], [4.006, 8.023, 16.775], [2.0, 6.016, 16.772], [8.02, 4.009, 16.775], [2.0, 2.002, 16.772], [8.02, 8.023, 16.775], [4.007, 6.016, 18.481], [2.001, 4.009, 18.488], [4.007, 2.002, 18.481], [2.001, 8.022, 18.489], [8.021, 6.016, 18.481], [6.014, 4.009, 18.489], [8.021, 2.002, 18.481], [6.014, 8.022, 18.489], [6.015, 6.016, 20.196], [4.007, 4.009, 20.194], [6.015, 2.002, 20.196], [4.008, 8.022, 20.194], [2.001, 6.016, 20.196], [8.021, 4.009, 20.194], [2.001, 2.002, 20.196], [8.021, 8.022, 20.194], [4.008, 6.015, 21.913], [2.002, 4.009, 21.91], [4.008, 2.002, 21.914], [2.002, 8.022, 21.91], [8.022, 6.015, 21.914], [6.015, 4.009, 21.91], [8.022, 2.002, 21.913], [6.015, 8.022, 21.91]]}}, {"contact_face": "(111)", "contact_strains_percent": [2.3, -1.6], "area_angstrom2": 64.4, "formula": "Ge67Pd32Zn27", "electron_barrier_eV": 0.6, "hole_barrier_eV": 0.05, "interface_energy_J_per_m2": 0.75, "rough_electron_barriers_at_the_semiconductors_upper_and_lower_faces_from_the_field_in_its_middle_eV": [0.7, 0.5], "k_mesh": [4, 4, 1], "largest_force_eV_per_angstrom": 0.041, "relaxation_settled": true, "thickest_mixed_layer_angstrom": 0.9, "contact_atoms": 59, "contact_atoms_over_3.6_angstrom_from_the_semiconductors": 32, "structure_from_the_learned_potential": {"lattice_angstrom": [[8.027, 0.0, 0.0], [0.0, 8.027, 0.0], [-2.177, -3.016, 36.499]], "species": ["Zn", "Zn", "Zn", "Zn", "Pd", "Pd", "Pd", "Pd", "Zn", "Zn", "Zn", "Zn", "Pd", "Pd", "Pd", "Pd", "Ge", "Ge", "Ge", "Ge", "Ge", "Ge", "Ge", "Ge", "Ge", "Ge", "Ge", "Ge", "Ge", "Ge", "Ge", "Ge", "Ge", "Ge", "Ge", "Ge", "Ge", "Ge", "Ge", "Ge", "Ge", "Ge", "Ge", "Ge", "Ge", "Ge", "Ge", "Ge", "Ge", "Ge", "Ge", "Ge", "Ge", "Ge", "Ge", "Ge", "Ge", "Ge", "Ge", "Ge", "Ge", "Ge", "Ge", "Ge", "Ge", "Ge", "Ge", "Ge", "Ge", "Ge", "Ge", "Ge", "Ge", "Ge", "Ge", "Ge", "Ge", "Ge", "Ge", "Ge", "Ge", "Ge", "Pd", "Pd", "Pd", "Pd", "Ge", "Zn", "Zn", "Zn", "Pd", "Pd", "Pd", "Pd", "Zn", "Zn", "Zn", "Zn", "Pd", "Pd", "Pd", "Pd", "Zn", "Zn", "Zn", "Zn", "Pd", "Pd", "Pd", "Pd", "Zn", "Zn", "Zn", "Zn", "Pd", "Pd", "Pd", "Pd", "Zn", "Zn", "Zn", "Zn", "Pd", "Pd", "Pd", "Pd"], "cartesian_positions_angstrom": [[1.563, 1.001, -14.959], [1.563, 5.014, -14.958], [5.581, 7.02, -14.988], [5.582, 3.004, -14.987], [4.069, 0.988, -14.063], [4.072, 5.002, -14.064], [0.046, 7.027, -14.048], [0.047, 3.014, -14.048], [2.632, 2.989, -13.256], [2.632, 7.0, -13.255], [6.644, 5.028, -13.26], [6.644, 1.017, -13.261], [1.157, 0.983, -12.306], [5.174, 7.033, -12.32], [1.153, 4.997, -12.304], [5.171, 3.018, -12.319], [3.966, 1.024, -11.476], [3.97, 5.039, -11.474], [7.982, 6.993, -11.46], [7.987, 2.977, -11.458], [6.052, 2.358, -10.02], [6.051, 6.371, -10.019], [2.053, 5.675, -10.017], [2.053, 1.662, -10.015], [6.02, 4.28, -8.554], [6.018, 0.267, -8.554], [2.005, 7.767, -8.55], [2.007, 3.755, -8.549], [4.011, 0.026, -7.122], [4.013, 4.04, -7.121], [8.023, 3.993, -7.123], [8.022, 8.006, -7.123], [4.014, 6.043, -5.686], [4.014, 2.03, -5.686], [-0.001, 6.003, -5.687], [-0.001, 1.989, -5.687], [6.02, 2.007, -4.257], [6.02, 6.02, -4.257], [2.007, 2.007, -4.257], [2.007, 6.02, -4.257], [6.02, 4.013, -2.838], [6.02, 8.027, -2.838], [2.007, 4.013, -2.838], [2.007, 8.027, -2.838], [0.0, 0.0, -1.419], [0.0, 4.013, -1.419], [4.013, 0.0, -1.419], [4.013, 4.013, -1.419], [0.0, 2.007, 0.0], [0.0, 6.02, 0.0], [4.013, 2.007, 0.0], [4.013, 6.02, 0.0], [2.007, 6.02, 1.419], [2.007, 2.007, 1.419], [6.02, 6.02, 1.419], [6.02, 2.007, 1.419], [2.007, 8.027, 2.838], [2.007, 4.013, 2.838], [6.02, 8.027, 2.838], [6.02, 4.013, 2.838], [4.013, 4.013, 4.257], [4.013, 0.0, 4.257], [8.027, 4.013, 4.257], [8.027, 0.0, 4.257], [4.027, 6.02, 5.67], [4.026, 2.006, 5.669], [7.999, 6.019, 5.707], [7.999, 2.006, 5.702], [2.025, 2.002, 7.064], [2.028, 6.016, 7.07], [5.983, 2.003, 7.169], [5.981, 6.017, 7.176], [2.121, 8.025, 8.47], [2.121, 4.005, 8.47], [5.901, 4.005, 8.638], [5.901, 8.026, 8.638], [0.055, 8.023, 9.774], [0.055, 4.007, 9.774], [3.907, 0.039, 10.224], [3.908, 3.973, 10.222], [0.982, 6.014, 11.149], [0.877, 2.001, 11.179], [3.547, 6.02, 11.68], [3.506, 2.008, 11.741], [7.548, 7.919, 12.211], [7.548, 4.113, 12.211], [5.929, 6.017, 12.548], [6.064, 2.003, 12.606], [2.204, 0.001, 12.875], [2.204, 4.009, 12.876], [4.76, 4.014, 13.568], [4.759, 8.02, 13.568], [0.695, 2.003, 13.724], [0.795, 6.016, 13.799], [3.251, 2.003, 14.497], [3.269, 6.016, 14.532], [7.262, 0.011, 14.69], [7.262, 3.993, 14.69], [1.78, 0.012, 15.482], [5.75, 2.002, 15.395], [1.779, 3.991, 15.482], [5.784, 6.015, 15.353], [0.275, 6.015, 16.356], [4.302, -0.012, 16.245], [0.271, 2.002, 16.346], [4.302, 4.015, 16.244], [2.832, 2.0, 17.166], [6.786, 4.008, 17.216], [2.817, 6.013, 17.17], [6.786, -0.009, 17.216], [1.324, -0.002, 18.054], [5.331, 2.0, 18.023], [1.324, 4.002, 18.054], [5.327, 6.014, 18.01], [3.865, 4.007, 18.89], [7.85, 6.01, 18.937], [3.865, -0.009, 18.89], [7.848, 1.997, 18.938], [2.376, 1.998, 19.783], [6.381, 4.005, 19.82], [2.375, 6.012, 19.786], [6.381, -0.008, 19.82], [4.904, 6.012, 20.622], [0.892, -0.012, 20.635], [4.901, 1.998, 20.624], [0.892, 4.001, 20.635]]}, "structure_relaxed_in_r2scan": {"lattice_angstrom": [[8.027, 0.0, 0.0], [0.0, 8.027, 0.0], [-2.227, -3.013, 36.481]], "species": ["Zn", "Zn", "Zn", "Zn", "Pd", "Pd", "Pd", "Pd", "Zn", "Zn", "Zn", "Zn", "Pd", "Pd", "Pd", "Pd", "Ge", "Ge", "Ge", "Ge", "Ge", "Ge", "Ge", "Ge", "Ge", "Ge", "Ge", "Ge", "Ge", "Ge", "Ge", "Ge", "Ge", "Ge", "Ge", "Ge", "Ge", "Ge", "Ge", "Ge", "Ge", "Ge", "Ge", "Ge", "Ge", "Ge", "Ge", "Ge", "Ge", "Ge", "Ge", "Ge", "Ge", "Ge", "Ge", "Ge", "Ge", "Ge", "Ge", "Ge", "Ge", "Ge", "Ge", "Ge", "Ge", "Ge", "Ge", "Ge", "Ge", "Ge", "Ge", "Ge", "Ge", "Ge", "Ge", "Ge", "Ge", "Ge", "Ge", "Ge", "Ge", "Ge", "Pd", "Pd", "Pd", "Pd", "Ge", "Zn", "Zn", "Zn", "Pd", "Pd", "Pd", "Pd", "Zn", "Zn", "Zn", "Zn", "Pd", "Pd", "Pd", "Pd", "Zn", "Zn", "Zn", "Zn", "Pd", "Pd", "Pd", "Pd", "Zn", "Zn", "Zn", "Zn", "Pd", "Pd", "Pd", "Pd", "Zn", "Zn", "Zn", "Zn", "Pd", "Pd", "Pd", "Pd"], "cartesian_positions_angstrom": [[1.57, 1.005, -14.941], [1.575, 5.02, -14.939], [5.591, 7.02, -14.972], [5.591, 3.002, -14.97], [4.063, 0.987, -14.052], [4.071, 5.003, -14.051], [0.048, 7.038, -14.047], [0.049, 3.026, -14.046], [2.653, 2.998, -13.225], [2.652, 7.008, -13.224], [6.664, 5.028, -13.243], [6.664, 1.016, -13.246], [1.187, 1.001, -12.326], [5.209, 7.024, -12.339], [1.186, 5.016, -12.322], [5.201, 3.006, -12.337], [3.953, 1.007, -11.469], [3.961, 5.026, -11.464], [7.958, 7.013, -11.462], [7.967, 2.997, -11.457], [6.056, 2.316, -10.032], [6.055, 6.326, -10.03], [2.052, 5.713, -10.033], [2.05, 1.697, -10.031], [6.003, 4.242, -8.566], [6.0, 0.23, -8.568], [1.991, 7.797, -8.567], [1.994, 3.786, -8.569], [3.994, 0.021, -7.125], [3.996, 4.033, -7.124], [8.01, 3.99, -7.128], [8.007, 8.004, -7.128], [4.012, 6.034, -5.689], [4.011, 2.02, -5.689], [-0.001, 6.005, -5.691], [-0.001, 1.991, -5.692], [6.02, 2.007, -4.257], [6.02, 6.02, -4.257], [2.007, 2.007, -4.257], [2.007, 6.02, -4.257], [6.02, 4.013, -2.838], [6.02, 8.027, -2.838], [2.007, 4.013, -2.838], [2.007, 8.027, -2.838], [0.0, 0.0, -1.419], [0.0, 4.013, -1.419], [4.013, 0.0, -1.419], [4.013, 4.013, -1.419], [0.0, 2.007, 0.0], [0.0, 6.02, 0.0], [4.013, 2.007, 0.0], [4.013, 6.02, 0.0], [2.007, 6.02, 1.419], [2.007, 2.007, 1.419], [6.02, 6.02, 1.419], [6.02, 2.007, 1.419], [2.007, 8.027, 2.838], [2.007, 4.013, 2.838], [6.02, 8.027, 2.838], [6.02, 4.013, 2.838], [4.013, 4.013, 4.257], [4.013, 0.0, 4.257], [8.027, 4.013, 4.257], [8.027, 0.0, 4.257], [4.018, 6.02, 5.661], [4.022, 2.006, 5.66], [7.998, 6.02, 5.705], [7.998, 2.007, 5.702], [2.026, 2.007, 7.063], [2.023, 6.02, 7.069], [5.972, 2.003, 7.159], [5.967, 6.016, 7.16], [2.14, 8.031, 8.468], [2.139, 4.012, 8.468], [5.891, 4.009, 8.617], [5.891, 8.022, 8.618], [0.053, 8.02, 9.765], [0.051, 3.996, 9.764], [3.927, 0.046, 10.221], [3.927, 3.978, 10.221], [0.974, 6.016, 11.16], [0.821, 2.003, 11.221], [3.572, 6.021, 11.714], [3.54, 2.007, 11.759], [7.581, 7.914, 12.224], [7.581, 4.132, 12.222], [5.97, 6.018, 12.592], [6.112, 2.008, 12.613], [2.222, 0.007, 12.904], [2.22, 4.003, 12.904], [4.783, 4.005, 13.558], [4.785, 8.033, 13.557], [0.75, 2.006, 13.748], [0.854, 6.021, 13.816], [3.274, 2.003, 14.512], [3.297, 6.018, 14.557], [7.28, 0.024, 14.692], [7.281, 3.996, 14.691], [1.781, 0.015, 15.504], [5.739, 2.008, 15.407], [1.78, 3.993, 15.504], [5.779, 6.021, 15.374], [0.282, 6.017, 16.353], [4.303, -0.005, 16.241], [0.27, 2.004, 16.346], [4.302, 4.022, 16.241], [2.837, 2.006, 17.185], [6.797, 4.013, 17.216], [2.82, 6.02, 17.182], [6.796, -0.008, 17.215], [1.329, 0.003, 18.068], [5.34, 2.001, 18.033], [1.33, 4.009, 18.068], [5.334, 6.015, 18.023], [3.875, 4.004, 18.886], [7.868, 6.022, 18.937], [3.874, -0.009, 18.885], [7.869, 2.009, 18.936], [2.364, 1.997, 19.806], [6.368, 4.016, 19.822], [2.365, 6.011, 19.8], [6.369, 0.001, 19.82], [4.879, 6.016, 20.624], [0.863, -0.003, 20.649], [4.879, 2.001, 20.627], [0.864, 4.01, 20.647]]}}, {"contact_face": "(100)", "contact_strains_percent": [1.7, -1.6], "area_angstrom2": 96.6, "formula": "Ge89Pd50Zn40", "electron_barrier_eV": 0.54, "hole_barrier_eV": 0.11, "interface_energy_J_per_m2": 0.96, "rough_electron_barriers_at_the_semiconductors_upper_and_lower_faces_from_the_field_in_its_middle_eV": [0.49, 0.59], "k_mesh": [6, 2, 1], "largest_force_eV_per_angstrom": 0.044, "relaxation_settled": true, "thickest_mixed_layer_angstrom": 0.0, "contact_atoms": 90, "contact_atoms_over_3.6_angstrom_from_the_semiconductors": 60, "structure_from_the_learned_potential": {"lattice_angstrom": [[4.013, 4.013, 0.0], [-12.04, 12.04, 0.0], [-2.832, 2.804, 34.255]], "species": ["Pd", "Pd", "Pd", "Pd", "Pd", "Pd", "Pd", "Pd", "Pd", "Pd", "Zn", "Zn", "Zn", "Zn", "Zn", "Zn", "Zn", "Zn", "Zn", "Zn", "Pd", "Pd", "Pd", "Pd", "Pd", "Pd", "Pd", "Pd", "Pd", "Pd", "Ge", "Ge", "Ge", "Ge", "Ge", "Ge", "Ge", "Ge", "Ge", "Ge", "Ge", "Ge", "Ge", "Ge", "Ge", "Ge", "Ge", "Ge", "Ge", "Ge", "Ge", "Ge", "Ge", "Ge", "Ge", "Ge", "Ge", "Ge", "Ge", "Ge", "Ge", "Ge", "Ge", "Ge", "Ge", "Ge", "Ge", "Ge", "Ge", "Ge", "Ge", "Ge", "Ge", "Ge", "Ge", "Ge", "Ge", "Ge", "Ge", "Ge", "Ge", "Ge", "Ge", "Ge", "Ge", "Ge", "Ge", "Ge", "Ge", "Ge", "Ge", "Ge", "Ge", "Ge", "Ge", "Ge", "Ge", "Ge", "Ge", "Ge", "Ge", "Ge", "Ge", "Ge", "Ge", "Ge", "Ge", "Ge", "Ge", "Ge", "Ge", "Ge", "Ge", "Ge", "Ge", "Ge", "Ge", "Ge", "Ge", "Pd", "Pd", "Pd", "Pd", "Pd", "Pd", "Pd", "Pd", "Pd", "Pd", "Zn", "Zn", "Zn", "Zn", "Zn", "Zn", "Zn", "Zn", "Zn", "Zn", "Pd", "Pd", "Pd", "Pd", "Pd", "Pd", "Pd", "Pd", "Pd", "Pd", "Zn", "Zn", "Zn", "Zn", "Zn", "Zn", "Zn", "Zn", "Zn", "Zn", "Pd", "Pd", "Pd", "Pd", "Pd", "Pd", "Pd", "Pd", "Pd", "Pd", "Zn", "Zn", "Zn", "Zn", "Zn", "Zn", "Zn", "Zn", "Zn", "Zn"], "cartesian_positions_angstrom": [[-3.885, 5.901, -14.503], [-4.164, 10.189, -14.507], [-8.534, 10.548, -14.385], [0.541, 5.484, -14.377], [-6.181, 8.191, -14.469], [-1.867, 7.9, -14.461], [-8.98, 15.005, -14.256], [1.023, 0.988, -14.264], [-6.559, 12.577, -14.338], [-1.433, 3.455, -14.314], [-6.293, 10.322, -13.01], [-1.723, 5.737, -13.028], [-2.015, 10.051, -13.025], [2.683, 5.236, -12.898], [-4.306, 12.311, -12.945], [0.306, 7.761, -12.961], [-10.664, 10.782, -12.888], [-4.019, 8.043, -12.959], [0.779, 3.337, -12.77], [-8.763, 12.691, -12.765], [-8.772, 14.873, -11.455], [0.786, 1.161, -11.463], [-4.129, 10.158, -11.468], [-3.896, 5.911, -11.492], [0.383, 5.655, -11.49], [-8.392, 10.391, -11.466], [-6.148, 8.151, -11.455], [-1.87, 7.914, -11.476], [-6.43, 12.403, -11.44], [-1.582, 3.649, -11.447], [-1.454, 1.556, -10.15], [-6.544, 14.486, -10.122], [-1.998, 10.035, -10.059], [-1.78, 5.846, -10.076], [-6.241, 10.216, -10.051], [-10.029, 14.053, -9.584], [-1.882, 3.777, -8.702], [-6.136, 12.281, -8.679], [-1.962, 7.955, -8.652], [-6.052, 8.097, -8.642], [-10.047, 12.025, -8.315], [2.026, 4.048, -8.324], [-3.938, 4.003, -7.24], [-4.077, 12.056, -7.231], [-4.006, 8.029, -7.213], [-0.045, 4.069, -7.072], [-7.98, 11.992, -7.06], [4.014, 4.018, -6.935], [-8.016, 9.972, -5.682], [-8.03, 14.0, -5.633], [-4.003, 6.014, -5.748], [-4.021, 10.044, -5.746], [0.004, 2.064, -5.637], [-0.009, 6.087, -5.687], [-2.007, 10.033, -4.257], [-6.02, 10.033, -4.257], [2.007, 6.02, -4.257], [-2.007, 6.02, -4.257], [-6.02, 14.047, -4.257], [2.007, 2.007, -4.257], [-6.02, 8.027, -2.838], [-6.02, 12.04, -2.838], [-2.007, 4.013, -2.838], [-2.007, 8.027, -2.838], [-10.033, 12.04, -2.838], [2.007, 4.013, -2.838], [0.0, 8.027, -1.419], [-4.013, 8.027, -1.419], [4.013, 4.013, -1.419], [0.0, 4.013, -1.419], [-4.013, 12.04, -1.419], [-8.027, 12.04, -1.419], [-4.013, 6.02, 0.0], [-4.013, 10.033, 0.0], [0.0, 2.007, 0.0], [0.0, 6.02, 0.0], [-8.027, 10.033, 0.0], [-8.027, 14.047, 0.0], [2.007, 6.02, 1.419], [-2.007, 6.02, 1.419], [-6.02, 14.047, 1.419], [2.007, 2.007, 1.419], [-2.007, 10.033, 1.419], [-6.02, 10.033, 1.419], [-2.007, 4.013, 2.838], [-2.007, 8.027, 2.838], [-10.033, 12.04, 2.838], [2.007, 4.013, 2.838], [-6.02, 8.027, 2.838], [-6.02, 12.04, 2.838], [4.013, 4.013, 4.257], [0.0, 4.013, 4.257], [-4.013, 12.04, 4.257], [-8.027, 12.04, 4.257], [0.0, 8.027, 4.257], [-4.013, 8.027, 4.257], [0.049, 1.987, 5.711], [0.022, 6.01, 5.723], [-8.029, 10.011, 5.632], [-8.027, 14.068, 5.631], [-4.045, 6.029, 5.725], [-4.065, 10.051, 5.713], [-6.022, 14.044, 7.011], [-6.113, 10.133, 7.138], [-9.945, 13.932, 7.136], [2.071, 5.941, 7.16], [-6.093, 6.089, 7.17], [-2.012, 6.017, 7.157], [-6.644, 12.173, 8.499], [-9.413, 11.898, 8.509], [2.332, 3.877, 8.551], [-6.357, 8.152, 8.564], [-1.917, 3.962, 8.551], [-2.109, 8.064, 8.563], [-7.465, 15.534, 9.901], [-4.619, 12.576, 9.92], [0.228, 3.792, 9.897], [-4.263, 8.231, 9.921], [-0.006, 8.015, 9.926], [-7.127, 13.116, 10.926], [-8.992, 10.972, 10.938], [2.44, 3.58, 11.2], [-6.495, 8.451, 11.196], [-2.154, 8.146, 11.279], [-1.869, 3.861, 11.276], [0.409, 1.619, 11.233], [-4.469, 10.421, 11.236], [-4.153, 6.124, 11.317], [0.132, 5.885, 11.308], [-9.308, 13.273, 12.415], [-6.804, 10.817, 12.411], [-7.264, 15.279, 12.543], [-4.839, 12.828, 12.55], [-2.003, 5.998, 12.76], [-2.337, 10.342, 12.714], [-1.698, 1.677, 12.726], [0.003, 8.005, 12.831], [0.32, 3.698, 12.797], [-4.356, 8.324, 12.79], [-7.075, 13.045, 13.897], [-9.059, 11.062, 13.904], [2.578, 3.415, 14.064], [-6.639, 8.626, 14.027], [0.58, 1.4, 14.091], [-4.639, 10.636, 14.068], [-2.175, 8.172, 14.212], [-1.839, 3.827, 14.237], [0.169, 5.834, 14.282], [-4.177, 6.16, 14.266], [-2.0, 5.996, 15.719], [0.403, 3.583, 15.613], [-9.249, 13.246, 15.435], [-6.87, 10.856, 15.401], [-4.431, 8.423, 15.562], [0.004, 8.0, 15.728], [2.414, 5.596, 15.605], [-7.242, 15.237, 15.433], [-4.866, 12.875, 15.4], [-2.423, 10.43, 15.552], [-1.784, 3.769, 17.115], [0.616, 1.365, 16.985], [-9.07, 11.054, 16.854], [-6.673, 8.654, 16.879], [-4.233, 6.219, 17.099], [0.227, 5.768, 17.133], [2.614, 3.383, 16.989], [-7.059, 13.052, 16.839], [-4.66, 10.659, 16.912], [-2.239, 8.237, 17.055], [-2.005, 6.009, 18.56], [0.425, 3.556, 18.534], [-9.212, 13.214, 18.373], [-6.865, 10.855, 18.286], [-4.482, 8.467, 18.406], [-0.008, 8.007, 18.548], [2.441, 5.571, 18.524], [-7.218, 15.209, 18.38], [-4.858, 12.866, 18.277], [-2.462, 10.48, 18.417]]}, "structure_relaxed_in_r2scan": {"lattice_angstrom": [[4.013, 4.013, 0.0], [-12.04, 12.04, 0.0], [-2.84, 2.81, 34.216]], "species": ["Pd", "Pd", "Pd", "Pd", "Pd", "Pd", "Pd", "Pd", "Pd", "Pd", "Zn", "Zn", "Zn", "Zn", "Zn", "Zn", "Zn", "Zn", "Zn", "Zn", "Pd", "Pd", "Pd", "Pd", "Pd", "Pd", "Pd", "Pd", "Pd", "Pd", "Ge", "Ge", "Ge", "Ge", "Ge", "Ge", "Ge", "Ge", "Ge", "Ge", "Ge", "Ge", "Ge", "Ge", "Ge", "Ge", "Ge", "Ge", "Ge", "Ge", "Ge", "Ge", "Ge", "Ge", "Ge", "Ge", "Ge", "Ge", "Ge", "Ge", "Ge", "Ge", "Ge", "Ge", "Ge", "Ge", "Ge", "Ge", "Ge", "Ge", "Ge", "Ge", "Ge", "Ge", "Ge", "Ge", "Ge", "Ge", "Ge", "Ge", "Ge", "Ge", "Ge", "Ge", "Ge", "Ge", "Ge", "Ge", "Ge", "Ge", "Ge", "Ge", "Ge", "Ge", "Ge", "Ge", "Ge", "Ge", "Ge", "Ge", "Ge", "Ge", "Ge", "Ge", "Ge", "Ge", "Ge", "Ge", "Ge", "Ge", "Ge", "Ge", "Ge", "Ge", "Ge", "Ge", "Ge", "Ge", "Ge", "Pd", "Pd", "Pd", "Pd", "Pd", "Pd", "Pd", "Pd", "Pd", "Pd", "Zn", "Zn", "Zn", "Zn", "Zn", "Zn", "Zn", "Zn", "Zn", "Zn", "Pd", "Pd", "Pd", "Pd", "Pd", "Pd", "Pd", "Pd", "Pd", "Pd", "Zn", "Zn", "Zn", "Zn", "Zn", "Zn", "Zn", "Zn", "Zn", "Zn", "Pd", "Pd", "Pd", "Pd", "Pd", "Pd", "Pd", "Pd", "Pd", "Pd", "Zn", "Zn", "Zn", "Zn", "Zn", "Zn", "Zn", "Zn", "Zn", "Zn"], "cartesian_positions_angstrom": [[-3.863, 5.876, -14.484], [-4.167, 10.19, -14.506], [-8.532, 10.557, -14.378], [0.539, 5.465, -14.361], [-6.18, 8.195, -14.467], [-1.855, 7.888, -14.431], [-8.978, 15.005, -14.213], [1.029, 0.978, -14.229], [-6.561, 12.578, -14.329], [-1.43, 3.452, -14.273], [-6.293, 10.321, -13.012], [-1.718, 5.738, -13.006], [-2.01, 10.05, -13.026], [2.667, 5.237, -12.888], [-4.298, 12.309, -12.937], [0.299, 7.746, -12.93], [-10.65, 10.771, -12.885], [-4.014, 8.034, -12.946], [0.78, 3.336, -12.744], [-8.761, 12.684, -12.742], [-8.719, 14.85, -11.412], [0.745, 1.172, -11.429], [-4.128, 10.156, -11.469], [-3.889, 5.904, -11.478], [0.381, 5.647, -11.469], [-8.378, 10.38, -11.457], [-6.135, 8.151, -11.471], [-1.889, 7.931, -11.454], [-6.402, 12.396, -11.441], [-1.61, 3.652, -11.416], [-1.465, 1.581, -10.11], [-6.521, 14.446, -10.082], [-1.994, 10.057, -10.044], [-1.757, 5.861, -10.053], [-6.255, 10.202, -10.03], [-10.027, 14.047, -9.577], [-1.9, 3.801, -8.675], [-6.127, 12.256, -8.648], [-1.979, 7.984, -8.629], [-6.057, 8.09, -8.604], [-10.055, 12.018, -8.303], [2.024, 4.044, -8.312], [-3.951, 3.996, -7.226], [-4.08, 12.059, -7.203], [-4.012, 8.029, -7.187], [-0.047, 4.067, -7.059], [-7.987, 11.993, -7.046], [4.009, 4.016, -6.922], [-8.015, 9.979, -5.67], [-8.03, 14.002, -5.628], [-4.004, 6.009, -5.743], [-4.022, 10.041, -5.736], [0.003, 2.061, -5.633], [-0.013, 6.08, -5.679], [-2.007, 10.033, -4.257], [-6.02, 10.033, -4.257], [2.007, 6.02, -4.257], [-2.007, 6.02, -4.257], [-6.02, 14.047, -4.257], [2.007, 2.007, -4.257], [-6.02, 8.027, -2.838], [-6.02, 12.04, -2.838], [-2.007, 4.013, -2.838], [-2.007, 8.027, -2.838], [-10.033, 12.04, -2.838], [2.007, 4.013, -2.838], [0.0, 8.027, -1.419], [-4.013, 8.027, -1.419], [4.013, 4.013, -1.419], [0.0, 4.013, -1.419], [-4.013, 12.04, -1.419], [-8.027, 12.04, -1.419], [-4.013, 6.02, 0.0], [-4.013, 10.033, 0.0], [0.0, 2.007, 0.0], [0.0, 6.02, 0.0], [-8.027, 10.033, 0.0], [-8.027, 14.047, 0.0], [2.007, 6.02, 1.419], [-2.007, 6.02, 1.419], [-6.02, 14.047, 1.419], [2.007, 2.007, 1.419], [-2.007, 10.033, 1.419], [-6.02, 10.033, 1.419], [-2.007, 4.013, 2.838], [-2.007, 8.027, 2.838], [-10.033, 12.04, 2.838], [2.007, 4.013, 2.838], [-6.02, 8.027, 2.838], [-6.02, 12.04, 2.838], [4.013, 4.013, 4.257], [0.0, 4.013, 4.257], [-4.013, 12.04, 4.257], [-8.027, 12.04, 4.257], [0.0, 8.027, 4.257], [-4.013, 8.027, 4.257], [0.052, 1.988, 5.71], [0.023, 6.012, 5.712], [-8.026, 10.01, 5.634], [-8.025, 14.069, 5.635], [-4.042, 6.027, 5.714], [-4.063, 10.051, 5.711], [-6.018, 14.043, 7.019], [-6.108, 10.135, 7.148], [-9.944, 13.933, 7.148], [2.068, 5.949, 7.144], [-6.084, 6.081, 7.152], [-2.008, 6.017, 7.134], [-6.638, 12.174, 8.509], [-9.417, 11.896, 8.515], [2.313, 3.897, 8.539], [-6.33, 8.133, 8.544], [-1.921, 3.97, 8.526], [-2.092, 8.058, 8.536], [-7.463, 15.44, 9.917], [-4.599, 12.669, 9.919], [0.219, 3.794, 9.909], [-4.246, 8.248, 9.924], [0.003, 8.005, 9.907], [-7.09, 13.067, 10.939], [-9.018, 11.017, 10.954], [2.435, 3.614, 11.176], [-6.483, 8.424, 11.162], [-2.14, 8.13, 11.247], [-1.881, 3.883, 11.263], [0.42, 1.6, 11.187], [-4.498, 10.45, 11.19], [-4.149, 6.117, 11.296], [0.12, 5.898, 11.304], [-9.307, 13.294, 12.406], [-6.809, 10.798, 12.415], [-7.276, 15.282, 12.554], [-4.828, 12.826, 12.554], [-2.013, 6.004, 12.753], [-2.349, 10.333, 12.67], [-1.7, 1.692, 12.692], [-0.001, 8.008, 12.836], [0.318, 3.696, 12.778], [-4.355, 8.329, 12.765], [-7.065, 13.035, 13.865], [-9.071, 11.075, 13.883], [2.57, 3.432, 14.042], [-6.631, 8.607, 13.993], [0.578, 1.413, 14.064], [-4.64, 10.627, 14.042], [-2.191, 8.186, 14.175], [-1.829, 3.821, 14.209], [0.176, 5.828, 14.26], [-4.199, 6.176, 14.238], [-2.01, 5.997, 15.68], [0.393, 3.594, 15.606], [-9.244, 13.256, 15.408], [-6.875, 10.841, 15.375], [-4.432, 8.425, 15.545], [0.001, 8.007, 15.698], [2.405, 5.608, 15.59], [-7.249, 15.236, 15.416], [-4.858, 12.875, 15.371], [-2.428, 10.422, 15.538], [-1.799, 3.781, 17.097], [0.613, 1.372, 16.952], [-9.07, 11.052, 16.828], [-6.671, 8.648, 16.854], [-4.228, 6.219, 17.088], [0.205, 5.79, 17.121], [2.605, 3.392, 16.967], [-7.047, 13.04, 16.801], [-4.665, 10.665, 16.894], [-2.228, 8.222, 17.029], [-2.01, 6.0, 18.56], [0.409, 3.574, 18.517], [-9.216, 13.22, 18.331], [-6.864, 10.846, 18.27], [-4.481, 8.47, 18.378], [-0.014, 8.015, 18.546], [2.424, 5.582, 18.498], [-7.227, 15.215, 18.352], [-4.854, 12.863, 18.261], [-2.46, 10.466, 18.4]]}}, {"contact_face": "(001)", "contact_strains_percent": [-1.6, -1.6], "area_angstrom2": 80.5, "formula": "Ge77Pd52Zn40", "electron_barrier_eV": 0.7, "hole_barrier_eV": -0.05, "interface_energy_J_per_m2": 0.93, "k_mesh": [4, 4, 1], "largest_force_eV_per_angstrom": 0.044, "relaxation_settled": true, "thickest_mixed_layer_angstrom": 0.7, "contact_atoms": 92, "contact_atoms_over_3.6_angstrom_from_the_semiconductors": 66, "structure_from_the_learned_potential": {"lattice_angstrom": [[4.013, 8.027, 0.0], [-8.027, 4.013, 0.0], [0.411, 0.415, 37.76]], "species": ["Zn", "Zn", "Zn", "Zn", "Zn", "Zn", "Zn", "Zn", "Zn", "Zn", "Pd", "Pd", "Pd", "Pd", "Pd", "Pd", "Pd", "Pd", "Pd", "Pd", "Ge", "Ge", "Ge", "Ge", "Ge", "Pd", "Ge", "Ge", "Ge", "Ge", "Ge", "Ge", "Ge", "Ge", "Ge", "Ge", "Ge", "Ge", "Ge", "Ge", "Ge", "Ge", "Ge", "Ge", "Ge", "Ge", "Ge", "Ge", "Ge", "Ge", "Ge", "Ge", "Ge", "Ge", "Ge", "Ge", "Ge", "Ge", "Ge", "Ge", "Ge", "Ge", "Ge", "Ge", "Ge", "Ge", "Ge", "Ge", "Ge", "Ge", "Ge", "Ge", "Ge", "Ge", "Ge", "Ge", "Ge", "Ge", "Ge", "Ge", "Ge", "Ge", "Ge", "Ge", "Ge", "Ge", "Ge", "Ge", "Ge", "Ge", "Ge", "Ge", "Pd", "Ge", "Ge", "Ge", "Ge", "Ge", "Ge", "Pd", "Pd", "Pd", "Pd", "Pd", "Pd", "Pd", "Pd", "Pd", "Pd", "Zn", "Zn", "Zn", "Zn", "Zn", "Zn", "Zn", "Zn", "Zn", "Zn", "Pd", "Pd", "Pd", "Pd", "Pd", "Pd", "Pd", "Pd", "Pd", "Pd", "Zn", "Zn", "Zn", "Zn", "Zn", "Zn", "Zn", "Zn", "Zn", "Zn", "Pd", "Pd", "Pd", "Pd", "Pd", "Pd", "Pd", "Pd", "Pd", "Pd", "Zn", "Zn", "Zn", "Zn", "Zn", "Zn", "Zn", "Zn", "Zn", "Zn", "Pd", "Pd", "Pd", "Pd", "Pd", "Pd", "Pd", "Pd", "Pd", "Pd"], "cartesian_positions_angstrom": [[-0.366, 0.788, -13.826], [0.008, 3.633, -13.792], [0.352, 6.402, -13.786], [-4.784, 9.955, -13.748], [0.707, 9.26, -13.717], [-5.102, 7.202, -13.717], [-1.991, 9.594, -13.706], [-2.905, 4.039, -13.668], [-5.518, 4.352, -13.64], [-2.449, 6.841, -13.668], [1.998, 7.625, -12.242], [-6.788, 6.026, -12.158], [-1.594, 2.413, -12.167], [-3.211, 11.206, -12.074], [1.607, 4.763, -12.133], [-1.225, 5.19, -12.07], [-0.82, 8.004, -11.968], [-3.607, 8.48, -11.895], [-4.005, 5.666, -11.748], [-4.396, 2.692, -11.697], [-0.351, 0.826, -10.616], [0.506, 6.371, -10.578], [-2.208, 9.974, -10.107], [-2.301, 5.988, -9.953], [-5.691, 5.984, -9.947], [2.896, 6.184, -9.974], [-2.644, 2.118, -9.931], [-5.883, 8.162, -8.718], [-2.067, 8.027, -8.563], [1.959, 8.026, -8.564], [-6.008, 3.95, -8.538], [-2.034, 4.023, -8.486], [0.096, 4.021, -7.222], [4.0, 8.061, -7.108], [-4.035, 8.042, -7.092], [-0.055, 7.996, -7.119], [-4.026, 4.008, -7.054], [-0.002, 10.007, -5.675], [-4.02, 6.032, -5.666], [-4.015, 10.056, -5.68], [0.014, 2.055, -5.703], [0.001, 5.984, -5.707], [2.007, 6.02, -4.257], [-2.007, 2.007, -4.257], [-2.007, 6.02, -4.257], [-2.007, 10.033, -4.257], [-6.02, 6.02, -4.257], [2.007, 8.027, -2.838], [-2.007, 4.013, -2.838], [-2.007, 8.027, -2.838], [-6.02, 4.013, -2.838], [-6.02, 8.027, -2.838], [-4.013, 8.027, -1.419], [0.0, 0.0, -1.419], [0.0, 4.013, -1.419], [0.0, 8.027, -1.419], [-4.013, 4.013, -1.419], [-4.013, 10.033, 0.0], [0.0, 2.007, 0.0], [0.0, 6.02, 0.0], [0.0, 10.033, 0.0], [-4.013, 6.02, 0.0], [-2.007, 6.02, 1.419], [-2.007, 10.033, 1.419], [-6.02, 6.02, 1.419], [2.007, 6.02, 1.419], [-2.007, 2.007, 1.419], [-2.007, 8.027, 2.838], [-6.02, 4.013, 2.838], [-6.02, 8.027, 2.838], [2.007, 8.027, 2.838], [-2.007, 4.013, 2.838], [0.0, 4.013, 4.257], [0.0, 8.027, 4.257], [-4.013, 4.013, 4.257], [-4.013, 8.027, 4.257], [0.0, 0.0, 4.257], [0.026, 6.016, 5.676], [-0.049, 10.045, 5.704], [-4.026, 6.012, 5.665], [-3.978, 10.033, 5.707], [-0.024, 2.003, 5.681], [-2.003, 6.0, 7.054], [2.037, 5.959, 7.119], [-6.038, 5.992, 7.092], [-2.043, 1.984, 7.109], [-2.018, 10.123, 7.225], [-2.021, 7.99, 8.487], [-1.95, 4.015, 8.538], [-6.026, 7.959, 8.564], [2.006, 7.97, 8.567], [-6.158, 4.144, 8.72], [-0.167, 0.893, 9.973], [-0.117, 7.384, 9.931], [-3.99, 7.72, 9.951], [-3.983, 4.336, 9.952], [0.044, 3.804, 10.1], [-4.372, 10.534, 10.573], [-2.842, 1.655, 10.61], [-0.689, 5.631, 11.694], [-3.66, 6.023, 11.75], [-6.475, 6.424, 11.892], [2.027, 5.196, 11.965], [-3.185, 8.804, 12.055], [-1.179, 2.802, 12.072], [-6.772, 3.605, 12.126], [-0.408, 8.433, 12.164], [-4.023, 3.238, 12.16], [2.401, 8.011, 12.237], [-4.835, 7.587, 13.663], [-2.345, 4.516, 13.633], [-2.035, 7.13, 13.665], [0.436, 4.03, 13.7], [-5.199, 4.932, 13.708], [0.769, 6.723, 13.718], [0.075, 1.231, 13.738], [-4.398, 10.382, 13.78], [-1.634, 10.034, 13.787], [-2.798, 1.634, 13.824], [-3.215, 8.799, 15.446], [-3.594, 6.026, 15.446], [-3.999, 3.25, 15.404], [-0.406, 8.401, 15.41], [2.011, 5.195, 15.466], [-6.401, 6.434, 15.484], [-6.809, 3.628, 15.467], [-0.796, 5.612, 15.466], [-1.174, 2.834, 15.41], [2.42, 8.013, 15.425], [-1.584, 10.028, 17.134], [-1.99, 7.222, 17.171], [-2.396, 4.405, 17.161], [-2.8, 1.613, 17.124], [-4.407, 10.432, 17.159], [-4.802, 7.624, 17.186], [-5.199, 4.819, 17.166], [0.818, 6.828, 17.16], [0.405, 4.013, 17.182], [-0.009, 1.215, 17.154], [-3.195, 8.835, 18.876], [-3.6, 6.012, 18.879], [-4.0, 3.204, 18.862], [-0.382, 8.431, 18.865], [2.017, 5.22, 18.895], [-6.419, 6.418, 18.888], [-6.814, 3.616, 18.858], [-0.788, 5.612, 18.885], [-1.195, 2.801, 18.89], [2.42, 8.033, 18.876], [-1.59, 10.046, 20.574], [-1.992, 7.22, 20.574], [-2.399, 4.406, 20.59], [-2.793, 1.604, 20.602], [-4.394, 10.459, 20.594], [-4.804, 7.617, 20.584], [-5.214, 4.813, 20.59], [0.811, 6.827, 20.599], [0.404, 4.001, 20.621], [0.016, 1.206, 20.627], [-3.186, 8.82, 22.263], [-3.594, 6.013, 22.306], [-4.007, 3.215, 22.296], [-0.41, 8.435, 22.294], [2.036, 5.214, 22.282], [-6.369, 6.416, 22.345], [-6.785, 3.593, 22.339], [-0.82, 5.631, 22.314], [-1.217, 2.822, 22.352], [2.41, 8.026, 22.331]]}, "structure_relaxed_in_r2scan": {"lattice_angstrom": [[4.013, 8.027, 0.0], [-8.027, 4.013, 0.0], [0.388, 0.444, 37.725]], "species": ["Zn", "Zn", "Zn", "Zn", "Zn", "Zn", "Zn", "Zn", "Zn", "Zn", "Pd", "Pd", "Pd", "Pd", "Pd", "Pd", "Pd", "Pd", "Pd", "Pd", "Ge", "Ge", "Ge", "Ge", "Ge", "Pd", "Ge", "Ge", "Ge", "Ge", "Ge", "Ge", "Ge", "Ge", "Ge", "Ge", "Ge", "Ge", "Ge", "Ge", "Ge", "Ge", "Ge", "Ge", "Ge", "Ge", "Ge", "Ge", "Ge", "Ge", "Ge", "Ge", "Ge", "Ge", "Ge", "Ge", "Ge", "Ge", "Ge", "Ge", "Ge", "Ge", "Ge", "Ge", "Ge", "Ge", "Ge", "Ge", "Ge", "Ge", "Ge", "Ge", "Ge", "Ge", "Ge", "Ge", "Ge", "Ge", "Ge", "Ge", "Ge", "Ge", "Ge", "Ge", "Ge", "Ge", "Ge", "Ge", "Ge", "Ge", "Ge", "Ge", "Pd", "Ge", "Ge", "Ge", "Ge", "Ge", "Ge", "Pd", "Pd", "Pd", "Pd", "Pd", "Pd", "Pd", "Pd", "Pd", "Pd", "Zn", "Zn", "Zn", "Zn", "Zn", "Zn", "Zn", "Zn", "Zn", "Zn", "Pd", "Pd", "Pd", "Pd", "Pd", "Pd", "Pd", "Pd", "Pd", "Pd", "Zn", "Zn", "Zn", "Zn", "Zn", "Zn", "Zn", "Zn", "Zn", "Zn", "Pd", "Pd", "Pd", "Pd", "Pd", "Pd", "Pd", "Pd", "Pd", "Pd", "Zn", "Zn", "Zn", "Zn", "Zn", "Zn", "Zn", "Zn", "Zn", "Zn", "Pd", "Pd", "Pd", "Pd", "Pd", "Pd", "Pd", "Pd", "Pd", "Pd"], "cartesian_positions_angstrom": [[-0.335, 0.758, -13.829], [0.021, 3.63, -13.766], [0.372, 6.366, -13.759], [-4.756, 9.935, -13.727], [0.739, 9.239, -13.698], [-5.08, 7.183, -13.712], [-1.964, 9.569, -13.684], [-2.868, 4.022, -13.659], [-5.499, 4.328, -13.63], [-2.415, 6.815, -13.639], [2.021, 7.6, -12.253], [-6.773, 6.002, -12.16], [-1.561, 2.398, -12.163], [-3.167, 11.169, -12.05], [1.642, 4.722, -12.106], [-1.203, 5.179, -11.998], [-0.817, 7.989, -11.907], [-3.581, 8.468, -11.871], [-3.998, 5.65, -11.787], [-4.343, 2.685, -11.711], [-0.358, 0.792, -10.642], [0.533, 6.338, -10.607], [-2.103, 9.968, -10.097], [-2.385, 6.041, -9.951], [-5.647, 6.013, -9.946], [2.87, 6.234, -9.944], [-2.637, 2.136, -9.924], [-5.915, 8.166, -8.706], [-2.06, 8.044, -8.54], [1.951, 8.092, -8.526], [-6.0, 3.956, -8.547], [-2.061, 4.061, -8.49], [0.072, 4.021, -7.226], [4.009, 8.057, -7.105], [-4.047, 8.059, -7.088], [-0.054, 7.993, -7.091], [-4.037, 4.016, -7.04], [-0.002, 10.013, -5.671], [-4.024, 6.042, -5.664], [-4.02, 10.061, -5.677], [0.012, 2.052, -5.705], [-0.002, 5.974, -5.699], [2.007, 6.02, -4.257], [-2.007, 2.007, -4.257], [-2.007, 6.02, -4.257], [-2.007, 10.033, -4.257], [-6.02, 6.02, -4.257], [2.007, 8.027, -2.838], [-2.007, 4.013, -2.838], [-2.007, 8.027, -2.838], [-6.02, 4.013, -2.838], [-6.02, 8.027, -2.838], [-4.013, 8.027, -1.419], [0.0, 0.0, -1.419], [0.0, 4.013, -1.419], [0.0, 8.027, -1.419], [-4.013, 4.013, -1.419], [-4.013, 10.033, 0.0], [0.0, 2.007, 0.0], [0.0, 6.02, 0.0], [0.0, 10.033, 0.0], [-4.013, 6.02, 0.0], [-2.007, 6.02, 1.419], [-2.007, 10.033, 1.419], [-6.02, 6.02, 1.419], [2.007, 6.02, 1.419], [-2.007, 2.007, 1.419], [-2.007, 8.027, 2.838], [-6.02, 4.013, 2.838], [-6.02, 8.027, 2.838], [2.007, 8.027, 2.838], [-2.007, 4.013, 2.838], [0.0, 4.013, 4.257], [0.0, 8.027, 4.257], [-4.013, 4.013, 4.257], [-4.013, 8.027, 4.257], [0.0, 0.0, 4.257], [0.02, 6.017, 5.669], [-0.044, 10.044, 5.709], [-4.035, 6.01, 5.662], [-3.968, 10.03, 5.7], [-0.027, 2.001, 5.677], [-2.01, 5.991, 7.037], [2.038, 5.955, 7.091], [-6.049, 5.982, 7.085], [-2.032, 1.996, 7.113], [-2.017, 10.1, 7.229], [-2.05, 7.964, 8.492], [-1.949, 4.033, 8.548], [-6.032, 7.963, 8.547], [1.939, 7.954, 8.529], [-6.162, 4.116, 8.702], [-0.221, 0.852, 9.942], [-0.132, 7.376, 9.933], [-4.024, 7.634, 9.956], [-4.009, 4.38, 9.938], [0.068, 3.886, 10.107], [-4.338, 10.55, 10.612], [-2.817, 1.631, 10.651], [-0.694, 5.666, 11.713], [-3.655, 6.018, 11.79], [-6.468, 6.43, 11.892], [2.026, 5.186, 11.902], [-3.194, 8.817, 12.023], [-1.147, 2.833, 12.058], [-6.743, 3.631, 12.113], [-0.407, 8.451, 12.178], [-4.012, 3.247, 12.153], [2.42, 8.026, 12.253], [-4.828, 7.598, 13.65], [-2.337, 4.514, 13.636], [-2.031, 7.135, 13.665], [0.443, 4.044, 13.694], [-5.188, 4.926, 13.728], [0.784, 6.738, 13.707], [0.082, 1.24, 13.736], [-4.385, 10.391, 13.772], [-1.63, 10.045, 13.775], [-2.785, 1.656, 13.834], [-3.212, 8.807, 15.432], [-3.59, 6.029, 15.442], [-3.996, 3.254, 15.426], [-0.402, 8.411, 15.406], [2.018, 5.205, 15.441], [-6.398, 6.448, 15.459], [-6.802, 3.633, 15.468], [-0.787, 5.618, 15.452], [-1.165, 2.842, 15.421], [2.43, 8.024, 15.433], [-1.584, 10.033, 17.13], [-1.99, 7.226, 17.155], [-2.387, 4.416, 17.155], [-2.798, 1.61, 17.121], [-4.398, 10.433, 17.153], [-4.801, 7.628, 17.17], [-5.207, 4.837, 17.17], [0.828, 6.823, 17.151], [0.42, 4.027, 17.18], [0.004, 1.223, 17.16], [-3.191, 8.838, 18.856], [-3.594, 6.021, 18.872], [-3.999, 3.216, 18.851], [-0.379, 8.429, 18.844], [2.026, 5.224, 18.889], [-6.413, 6.431, 18.897], [-6.81, 3.622, 18.87], [-0.788, 5.625, 18.876], [-1.196, 2.81, 18.876], [2.424, 8.036, 18.869], [-1.579, 10.036, 20.559], [-1.993, 7.235, 20.568], [-2.395, 4.414, 20.58], [-2.798, 1.605, 20.58], [-4.389, 10.453, 20.588], [-4.79, 7.631, 20.576], [-5.208, 4.822, 20.583], [0.814, 6.827, 20.59], [0.404, 4.016, 20.608], [0.012, 1.217, 20.616], [-3.175, 8.828, 22.275], [-3.596, 6.017, 22.296], [-4.008, 3.218, 22.285], [-0.4, 8.441, 22.301], [2.036, 5.217, 22.277], [-6.371, 6.431, 22.324], [-6.78, 3.599, 22.312], [-0.818, 5.649, 22.292], [-1.213, 2.832, 22.326], [2.409, 8.031, 22.304]]}}], "notes_on_the_results": {"notes": ["at hole barriers under 0.02 eV the Fermi level is inside r²SCAN's own valence band, whose holes may hold the barrier up", "the search could add or remove atoms at the chemical potentials given, as if from a reservoir, and the interface energy includes what that gained; had the two crystals been their only source, with pure elements left over, the same cells would give 1.36 J/m², or less if those elements reacted in turn"]}, "run_times": ["structure search with the learned potential PET-MAD, 7 runs (93 to 179 atoms): 593 to 1,085 s each on 16 vCPUs (AMD EPYC, Intel Xeon).", "r²SCAN relaxation in our DFT code, 4 runs (126 to 179 atoms): 168 to 426 s each on 16 vCPUs (AMD EPYC, Intel Xeon).", "r²SCAN single point in our DFT code (132 atoms): 1,807 s on 16 vCPUs (Intel Xeon).", "r²SCAN single point in our DFT code (126 atoms): 280 s on 16 vCPUs (Intel Xeon).", "r²SCAN single point in our DFT code, 2 runs (169 to 179 atoms): 181 to 445 s each on 60 vCPUs (AMD EPYC)."]}